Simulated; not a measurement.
{"formula": "Ta7Nb", "space_group": "I4/mmm", "property": "electric field gradients and quadrupole couplings", "method": {"name": "r²SCAN", "program": "dft", "known_error": "In our tests on 74 crystals, 83 quadrupole couplings of various elements lay typically 10% from the measured ones, and within 25% four times in five, though small ones can be far off."}, "notes": ["The gradients are for atoms at rest. Vzz is the tensor's principal value of largest size. A coupling is the size of eQVzz/h, for the isotope's tabulated quadrupole moment Q (Stone, IAEA, INDC(NDS)-0833, 2021). A site's number counts its element's sites in the structure's order.", "Spin–orbit coupling is left out, which can move the gradients at and beside Ta. In our tests it moved some heavy elements' by next to nothing, and Bi's in Bi₂Se₃ by over half."], "caution": "Some of these results are doubtful; see the notes after them.", "structure": {"cell": {"a": 4.674, "c": 13.217}, "sites": [["Ta", "2a", 0, 0, 0], ["Ta", "4e", 0, 0, 0.2485], ["Ta", "8g", 0, 0.5, 0.1247], ["Nb", "2b", 0, 0, 0.5]], "relaxed_in": "r²SCAN", "starting_structure": "a calculated one from the Alexandria database"}, "values": {"sites": {"Ta1": {"Vzz_1e21_V_per_m2": -2.0, "asymmetry": 0.0, "isotope": "181Ta", "quadrupole_coupling_size_MHz": 154, "highest_NQR_line_MHz": 32.9}, "Ta2": {"Vzz_1e21_V_per_m2": 0.54, "asymmetry": 0.0, "isotope": "181Ta", "quadrupole_coupling_size_MHz": 41.1, "highest_NQR_line_MHz": 8.8}, "Ta3": {"Vzz_1e21_V_per_m2": -1.88, "asymmetry": 0.86, "isotope": "181Ta", "quadrupole_coupling_size_MHz": 144, "highest_NQR_line_MHz": 28.4}, "Nb": {"Vzz_1e21_V_per_m2": 0.04}}}, "ground_state": {"method": "r²SCAN", "program": "dft", "energy_above_hull_meV_per_atom": 9, "magnetic_order": "none"}, "notes_on_the_results": {"notes": ["By Löwdin's projections, Nb's d orbitals hold 4.44 electrons, and dxy + dx²−y² − (dxz + dyz)/2 − dz² is +0.01, with z along the axis of Vzz. These counts move charge from anions to cations, so they compare only between sites with like neighbours, and to about 0.03 electron. A positive imbalance makes Vzz more positive, but uneven p orbitals, which aren't counted, often outweigh it.", "At Ta1, Ta2 and Ta3, a coarser mesh of k-points may change the gradient by up to a quarter, or by 0.04 × 10²¹ V/m² where it is small.", "At Nb the asymmetry comes out as 0.00, with Vzz along c, and 93Nb's coupling and highest NQR line as 0.303 and 0.05 MHz. Only Vzz is given as a value, and it shows only that the gradient is near zero, since in a metal so small a one may be mostly the k-mesh's noise.", "Where the asymmetry is near 1, Vzz's sign and axis say little."]}, "run_times": {"this_property": ["r²SCAN single point with electric field gradients (8 atoms, 3,087 k-points): 11 s on 16 vCPUs (AMD EPYC).", "r²SCAN single point with electric field gradients (8 atoms, 1,600 k-points): 20 s on 4 vCPUs (AMD EPYC).", "r²SCAN single point (8 atoms, 800 k-points): 20 s on 4 vCPUs (AMD EPYC).", "Together these used 5.6 vCPU-minutes."]}}